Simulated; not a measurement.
{"material": "amorphous Zn₃₈Sn₂₉Zr₂₈Ga₅ oxide", "family": "amorphous oxide semiconductors", "design": {"base": "Zn", "second": "Sn", "second_percent": 29, "third": "Ga", "third_percent": 5, "fourth": "Zr", "fourth_percent": 28}, "nominal_atomic_percent": {"Ga": 1.93, "O": 61.46, "Sn": 11.18, "Zn": 14.64, "Zr": 10.79}, "method": "One cell of this glass, which learned potentials quenched from the melt and DFT then relaxed. One cell's values scatter about the glass's. Springs kept the hot anions from pairing. So fast a quench leaves more disorder than a real glass has, and the composition may really crystallise or unmix. VASP then calculated the cells in r²SCAN+rVV10 at one k-point, without spin. A cell counts as relaxed if no force is over 0.15 eV/Å. A learned potential proposes how the ions follow a strain or a field, and directions in which it slides are pinned. That can leave one cell's modulus a fifth too high. The moduli are Voigt's averages, an upper bound. Neighbours are counted within 1.32 times the cation's usual distance to its three nearest anions, and their means are over the cations. The mean bond length averages each kind of bond's median. The formation energy is from the elements' crystals and molecules, whose runs had their own cutoff and k-meshes, with no correction. The electrons' responses are plain r²SCAN's. ε∞ is from our DFT code, by perturbation theory on a 3×3×3 mesh, with the cells as VASP had relaxed them. The ions' part of κ is VASP's, with Born charges from a finite field at one k-point. The spectrum is VASP's, of independent electrons on a 3×3×3 mesh, with the empty bands raised by HSE06's shift. Tauc's line is fitted where α is 30,000 to 200,000 per cm, and no gap is given where it ends well below the cells' lowest transitions. The index is at 633 nm, from our DFT code's ε∞, with that spectrum's dispersion.", "check_against_measurements": {"summary": "Against measurements on dense films and bulk glasses of oxides and oxynitrides, this method's mean error, and its root-mean-square error in a change, were: density 1% low and 5% (45 cases); Young's modulus 18% low and 21% (29 cases); index 1% high and 3% (34 cases); dielectric constant κ 3% low and 37% (76 cases); Tauc gap 13% low and 23% (31 cases, and 1 with no value). Over amorphous materials of all sorts, they were 1% high and 2% for 50 bond lengths, and 1% high and 13% for 53 coordination numbers. No formation energy or thermal conductivity was compared. Those cases had ε∞ from VASP's finite field at one k-point, so the index and κ with our DFT code's ε∞ haven't been compared with measurements.", "properties": {"density": {"bar": "met", "least_change_taken_as_resolved": "12%"}, "Young's modulus": {"bar": "missed, with an error in a change of 21% (23% among films), against a bar of 11% and 64% for predicting no change", "least_change_taken_as_resolved": "26%"}, "refractive index": {"bar": "missed, with an error in a change of 4.1% among films, against a bar of 3.5% and 19% for predicting no change", "least_change_taken_as_resolved": "7%"}, "dielectric constant κ": {"bar": "missed, with an error in a change of 37% (45% among films), against a bar of 15% and 90% for predicting no change", "least_change_taken_as_resolved": "57%"}, "mean bond length": {"bar": "missed, with an error in a change of 2.7% among films, against a bar of 2% and 22% for predicting no change", "least_change_taken_as_resolved": "4%"}, "mean coordination number": {"bar": "missed, with an error in a change of 13% (15% among films), against a bar of 10% and 69% for predicting no change", "least_change_taken_as_resolved": "17%"}}}, "atoms_in_the_cell": {"Ga": 2, "O": 62, "Sn": 11, "Zn": 15, "Zr": 11}, "density_g_per_cm3": 5.805, "youngs_modulus_gpa": 121.849, "mean_coordination": 5.359, "mean_bond_length_angstrom": 2.059, "formation_energy_ev_per_atom": -2.311, "static_dielectric_constant": 16.417, "refractive_index": 2.102, "bulk_modulus_gpa": 101.81, "shear_modulus_gpa": 46.846, "electronic_dielectric_constant": 4.255, "hse06_gap_between_levels_at_gamma_ev": 3.2, "failures": [], "structure_from_the_learned_potential": {"cubic_cell_side_angstrom": 10.865, "positions_angstrom": {"Ga": [[10.709, 2.647, 0.569], [1.416, 0.545, 5.646]], "O": [[10.494, 0.959, 10.826], [2.877, 4.859, 3.6], [5.436, 6.096, 4.226], [6.673, 3.937, 7.57], [8.637, 5.864, 2.651], [3.657, 0.011, 1.997], [0.004, 1.522, 4.846], [7.01, 8.709, 3.338], [1.461, 2.942, 1.417], [4.805, 6.273, 7.271], [5.798, 9.358, 1.243], [8.203, 0.364, 1.89], [5.321, 3.51, 5.327], [3.804, 4.12, 1.306], [0.373, 7.936, 9.993], [2.88, 4.602, 6.235], [0.024, 10.362, 6.65], [10.829, 5.817, 1.044], [1.873, 9.918, 4.538], [9.1, 10.427, 4.485], [3.525, 4.882, 8.857], [0.916, 5.492, 8.603], [9.53, 9.909, 9.233], [4.925, 10.855, 4.716], [0.446, 10.499, 2.201], [5.931, 1.243, 0.203], [8.2, 2.453, 10.202], [0.576, 7.204, 6.618], [2.804, 10.678, 6.796], [2.589, 8.038, 8.329], [8.406, 2.305, 4.767], [7.122, 3.705, 2.421], [3.972, 8.477, 3.456], [5.285, 8.766, 6.596], [5.603, 5.942, 1.541], [2.037, 9.254, 0.593], [4.603, 2.387, 2.94], [9.59, 7.54, 8.166], [7.902, 10.688, 7.082], [6.706, 8.369, 9.151], [1.278, 7.539, 2.915], [3.343, 1.361, 10.52], [2.493, 2.02, 5.028], [9.484, 2.116, 7.673], [9.521, 8.579, 1.271], [0.156, 4.415, 6.204], [8.317, 5.645, 10.419], [4.365, 2.254, 8.034], [10.593, 3.842, 10.065], [1.465, 2.199, 7.907], [1.293, 10.381, 9.233], [2.474, 6.079, 0.433], [5.925, 4.159, 10.179], [9.66, 2.633, 2.128], [8.45, 5.006, 5.295], [9.281, 4.948, 8.107], [7.86, 7.625, 6.306], [9.92, 7.504, 4.502], [2.826, 7.584, 5.694], [4.299, 10.125, 9.185], [4.404, 7.419, 10.221], [0.239, 4.534, 3.507]], "Sn": [[10.183, 7.111, 2.489], [4.833, 8.256, 8.486], [7.729, 4.11, 9.239], [3.771, 9.425, 5.485], [4.65, 10.612, 0.217], [4.638, 4.115, 7.249], [9.567, 6.262, 6.407], [1.552, 3.76, 4.907], [9.301, 0.845, 6.079], [8.113, 8.955, 8.0], [0.053, 3.564, 8.055]], "Zn": [[5.12, 2.406, 9.816], [7.426, 5.416, 1.208], [2.399, 7.744, 10.347], [5.708, 7.473, 2.687], [0.941, 8.103, 4.897], [8.304, 8.703, 4.702], [4.433, 1.817, 4.784], [3.525, 6.576, 4.254], [3.261, 2.061, 1.539], [7.412, 2.025, 1.158], [9.165, 1.001, 9.29], [7.255, 3.439, 5.82], [5.529, 10.14, 3.082], [7.737, 9.366, 1.559], [6.037, 6.931, 5.886]], "Zr": [[1.76, 4.885, 1.828], [0.507, 8.94, 8.071], [2.777, 0.888, 8.587], [8.998, 4.035, 3.553], [9.8, 0.707, 3.002], [0.098, 9.873, 0.135], [2.401, 6.21, 7.412], [10.297, 6.083, 9.902], [4.353, 5.44, 10.666], [5.142, 4.267, 3.005], [2.302, 9.446, 2.536]]}}, "structure_relaxed_by_dft": {"cubic_cell_side_angstrom": 10.814, "positions_angstrom": {"Ga": [[10.466, 2.603, 0.545], [1.407, 0.597, 5.701]], "O": [[10.175, 0.836, 0.179], [2.838, 4.846, 3.542], [5.39, 6.107, 4.164], [6.618, 3.859, 7.602], [8.595, 5.885, 2.658], [3.612, 0.084, 1.935], [10.723, 1.373, 4.778], [6.992, 8.679, 3.313], [1.354, 2.848, 1.389], [4.776, 6.234, 7.218], [5.802, 9.075, 0.985], [7.809, 0.413, 2.219], [5.272, 3.543, 5.279], [3.738, 4.083, 1.287], [0.38, 7.88, 9.95], [2.807, 4.575, 6.193], [10.777, 10.281, 6.615], [10.745, 5.764, 1.022], [1.906, 9.928, 4.543], [8.715, 10.42, 4.544], [3.513, 4.783, 8.791], [0.928, 5.423, 8.452], [9.473, 9.804, 9.231], [5.074, 0.073, 4.737], [0.367, 10.374, 2.284], [6.141, 1.087, 10.781], [8.343, 2.564, 10.338], [0.625, 7.146, 6.561], [2.85, 10.601, 6.763], [2.556, 8.054, 8.301], [8.308, 2.295, 4.809], [7.096, 3.748, 2.434], [3.906, 8.452, 3.421], [5.314, 8.738, 6.545], [5.524, 5.957, 1.522], [2.007, 9.224, 0.599], [4.693, 2.394, 2.853], [9.593, 7.484, 8.11], [7.829, 10.714, 7.267], [6.686, 8.214, 9.085], [1.295, 7.529, 2.886], [3.447, 1.408, 10.431], [2.424, 2.012, 4.847], [9.418, 2.089, 7.72], [9.433, 8.554, 1.275], [0.046, 4.286, 6.092], [8.318, 5.646, 10.379], [4.328, 2.203, 7.911], [10.732, 3.781, 9.985], [1.429, 2.043, 7.565], [1.243, 10.407, 9.212], [2.401, 5.979, 0.336], [5.92, 4.063, 10.205], [9.557, 2.577, 2.212], [8.344, 5.024, 5.292], [9.248, 4.892, 8.079], [7.843, 7.568, 6.296], [9.937, 7.442, 4.482], [2.876, 7.592, 5.67], [4.277, 10.08, 9.171], [4.362, 7.319, 10.11], [0.207, 4.549, 3.452]], "Sn": [[10.175, 7.076, 2.46], [4.816, 8.251, 8.434], [7.709, 4.099, 9.239], [3.854, 9.432, 5.373], [4.726, 10.553, 0.275], [4.596, 4.076, 7.183], [9.563, 6.198, 6.389], [1.54, 3.786, 4.837], [9.188, 0.844, 6.12], [8.086, 8.875, 7.973], [0.102, 3.487, 7.97]], "Zn": [[5.156, 2.329, 9.682], [7.37, 5.537, 1.211], [2.411, 7.714, 10.336], [5.528, 7.703, 2.485], [1.003, 8.09, 4.866], [8.31, 8.492, 4.629], [4.383, 1.838, 4.674], [3.479, 6.587, 4.166], [3.218, 2.053, 1.524], [7.235, 2.091, 1.228], [8.948, 0.929, 9.298], [7.189, 3.453, 5.837], [6.655, 10.609, 3.755], [7.632, 9.313, 1.475], [6.012, 6.887, 5.812]], "Zr": [[1.702, 4.787, 1.754], [0.529, 8.907, 8.04], [2.804, 0.845, 8.541], [8.918, 4.057, 3.566], [9.707, 0.695, 3.03], [0.063, 9.773, 0.172], [2.461, 6.233, 7.358], [10.303, 6.022, 9.808], [4.317, 5.364, 10.596], [5.104, 4.328, 2.982], [2.316, 9.492, 2.534]]}}, "run_times": ["r²SCAN response to a field in our DFT code, 4 runs (99 to 101 atoms): 27 to 31 s each on one H100."]}